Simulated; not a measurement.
{"formula": "Ga3AlP4", "space_group": "P-43m", "property": "a dopant's or impurity's charge states, levels and formation energy", "of": {"defect": "Ge on Al's site"}, "series": ["Guests on Al's site in Ga3AlP4 (P-43m)", "Ge on Al's site in different crystals"], "results": {"r²SCAN": {"method": {"name": "r²SCAN supercell at one k-point, searched from several starting structures in PBEsol, corrected for its size, and set against HSE06's band edges, with the energies of the states that are stable or nearly so from a larger supercell of 96 atoms", "program": "VASP 6.6.1 for the supercells and the alignment of the band edges, and our DFT code for the host's permittivities, gap in HSE06 and competing phases, with our own scripts for the search, the relaxations and the size correction", "known_error": "As it's run here, 16 levels of single donors were 0.12 eV from measured ones on average, or 39% of their mean depth. It gave no value for 4 more, which may be the harder ones. The tests of the method as it's run here weren't blind: the calculation, and our rules for which values count, were refined after results on those cases had been seen, though nothing was fitted to them. With earlier builds and no larger supercell, a blind test missed our pass mark on 20 donors, whose depths were 0.15 eV from measured ones on average (75% of the mean depth). Formation energies were checked only for 8 interstitial 3d metals in Si, and were 0.43 eV (16%) from measured ones on average, and mostly too low.", "formation_energies": "They are VASP's, all lowered by 0.01 eV, which is our DFT code's difference from it on single points at a charge of +1, each with its own elements. That is because VASP's PAW files here are lighter."}, "values": {"host_band_gap_in_HSE06_eV": 2.29, "stable_charges": [1, 0], "transition_levels": [{"charges": "+1/0", "rests_on": "a hydrogen-like model with r²SCAN's band mass", "above_valence_band_eV": 2.25, "below_conduction_band_eV": 0.04, "kind": "shallow donor"}], "formation_energy_with_fermi_level_at_valence_band_top_eV": {"+1": -0.98, "0": 1.27}, "formation_energy_with_fermi_level_in_mid_gap_eV": 0.17, "growth_for_these_energies": {"favours_the_defect": "most", "chemical_potentials_from_elements_at_0_K_eV": {"Ge": 0.0, "Al": -1.45}, "in_equilibrium_with": ["solid GeP from the Materials Project", "solid AlP from the Materials Project"]}}, "bader_charges": {"method": "Bader's partition of r²SCAN's density in our DFT code, on VASP's structures and spins, in units of e. They are usually much smaller than formal charges.", "by_the_cell's_charge": {"+1": {"guest": 0.78, "atom_that_it_replaces": 2.21, "nearest_neighbours": [{"element": "P", "count": 4, "mean_charge": -0.81, "in_the_perfect_crystal": -1.24}]}}}, "second_code": {"method": "Our DFT code repeated the stable states in r²SCAN as single points on VASP's structures and spins, with its own PAW files and its own energies of the elements. It then searched each for a lower electronic state, with the spin free and the atoms held. The structures, the band edges, any change in a larger supercell and any hydrogen-like estimate are taken from the first calculation, so those aren't checked.", "formation_energy_from_the_elements_in_mid_gap": {"VASP_eV": 1.62, "dft_eV": 1.61, "difference_as_percent": -0.7}, "search_by_charge": {"+1": "It found no state more than 0.05 eV lower."}}}, "HSE06": {"method": {"name": "HSE06 supercell at one k-point, with the atoms relaxed from where r²SCAN left them after a search in PBEsol, and corrected for its size, with r²SCAN's changes of energy in a larger supercell of 96 atoms", "program": "Our DFT code, after the semilocal runs in VASP 6.6.1, with our own scripts for the search, the relaxations and the size correction", "known_error": "As it's run here, 19 levels of single donors were 0.10 eV from measured ones on average, or 32% of their mean depth. It gave no value for 1 more, which may be the harder ones. The tests of the method as it's run here weren't blind: the calculation, and our rules for which values count, were refined after results on those cases had been seen, though nothing was fitted to them. With an earlier build of VASP, no larger supercell and the atoms held, a blind test missed our pass mark on 20 donors, whose depths were 0.13 eV from measured ones on average (59% of the mean depth)."}, "values": {"host_band_gap_eV": 2.29, "stable_charges": [1, 0], "transition_levels": [{"charges": "+1/0", "above_valence_band_eV": 2.19, "below_conduction_band_eV": 0.09, "doubt": "One of its states may have a widely spread carrier, so it is less sure"}]}}, "DD-RSH-CAM": {"method": {"name": "DD-RSH-CAM supercell at one k-point, with the atoms relaxed from where r²SCAN left them after a search in PBEsol, and corrected for its size, with r²SCAN's changes of energy in a larger supercell of 96 atoms", "program": "Our DFT code, after the semilocal runs in VASP 6.6.1, with our own scripts for the search, the relaxations and the size correction", "known_error": "As it's run here, 20 levels of single donors were 0.15 eV from measured ones on average, or 50% of their mean depth, and mostly too deep. The tests of the method as it's run here weren't blind: the calculation, and our rules for which values count, were refined after results on those cases had been seen, though nothing was fitted to them. With an earlier build of VASP, no larger supercell and the atoms held, a blind test missed our pass mark on 17 donors, whose depths were 0.19 eV from measured ones on average (79% of the mean depth)."}, "values": {"stable_charges": null, "transition_levels": null}}}, "agreement": "The functionals r²SCAN and HSE06 agree that this defect can turn positive (a donor level), and that it is stable at a charge of +1 and 0. A level counts here however deep it is, and needn't dope the crystal. The defect has no settled list of charges in DD-RSH-CAM. The one level that can be compared is (+1/0): r²SCAN and HSE06 put it 98% and 96% of the way up their gaps, and differ by 2% of the gap. In r²SCAN it is taken as shallow, with a hydrogen-like model's depth. Levels that aren't settled in DD-RSH-CAM are left out of this comparison, and may differ more. These results aren't independent: the hybrids start from r²SCAN's structures and spins, or from each other's, and try no other charge, and r²SCAN takes HSE06's band edges.", "formation_energy_from_the_elements_in_mid_gap": {"about": "The guest comes from its element at 0 K, and any atom that it replaces returns to its own, so no compound limits their chemical potentials. The Fermi level is in the middle of HSE06's gap, and each method has its own lowest charge there. The elements have r²SCAN's structures and magnetic orders in each method, but for weak moments and moves worth under 0.05 eV, and any change that r²SCAN found in a larger supercell is added in each. Unless it's noted otherwise, the r²SCAN and rev-vdW-DF2 values are VASP's, shifted by our DFT code's difference from it on single points in r²SCAN. The HSE06 value comes from the same code and supercells as its levels, with no dispersion forces. The rev-vdW-DF2 value comes from single points in VASP on r²SCAN's structures and spins, at each charge within 0.5 eV of the lowest in r²SCAN. HSE06's and rev-vdW-DF2's formation energies haven't been checked against measurements.", "r²SCAN": {"program": "VASP, shifted towards our DFT code", "charge": 1, "energy_eV": 1.61}, "HSE06": {"program": "our DFT code", "charge": 1, "energy_eV": 1.57, "by_charge_with_fermi_level_at_valence_band_top_eV": {"+1": 0.42, "0": 2.62}}, "rev-vdW-DF2": {"program": "VASP, shifted towards our DFT code", "charge": 1, "energy_eV": 1.53}, "agreement": {"on_the_sign": "they agree", "spread_eV": 0.08, "spread_as_percent_of_the_mean_size": 5}}, "explaining_quantities": {"about": "These are for the first supercell, and the charges that came out stable, except those whose energy is only an estimate. Each functional relaxes from the last one's structure, and stops once it's predicted to gain under 8 meV more (16 in r²SCAN, after its first step), so distances may be a few hundredths of an Å off its own minimum, or still the last one's. One k-point can split bonds that should be equal, by as much as 6% for a soft centre in a narrow gap, and so a splitting of that size doesn't show a real distortion. A guest's move off its site may be false too. Orbitals are Kohn–Sham ones at the supercell's one k-point, which misses the band edges, and count from that functional's own valence-band top with no correction for the cell's charge, so they aren't transition levels. The nearest atoms needn't all be bonded.", "host_band_edges_on_r²SCAN's_structure_with_the_mean_potentials_aligned": {"r²SCAN": {"valence_band_top_eV": 0.0, "conduction_band_bottom_eV": 1.89}, "HSE06": {"valence_band_top_eV": -0.26, "conduction_band_bottom_eV": 2.03}}, "host_static_permittivity_in_r²SCAN_principal_values": [10.9, 10.9, 10.9], "r²SCAN": {"moments_and_shares": "within VASP's atomic spheres", "nearest_atoms_of_the_replaced_atom_Å": {"P": [2.36, 2.36, 2.36, 2.36]}, "by_charge": {"+1": {"no_atom_moved_in_this_functional": true, "nearest_atoms_Å": {"P": [2.36, 2.36, 2.36, 2.36]}, "guest_off_its_site_Å": 0.0, "largest_move_of_a_host_atom_Å": 0.04, "the_cell's_moment_μB": 0, "highest_filled_orbital": {"eV": -0.69, "percent_on_the_guest": 1}, "lowest_empty_orbital": {"eV": 1.91, "percent_on_the_guest": 15}}}}, "HSE06": {"moments_and_shares": "Hirshfeld's and Voronoi's, in our DFT code", "nearest_atoms_of_the_replaced_atom_Å": {"P": [2.36, 2.36, 2.36, 2.36]}, "by_charge": {"+1": {"nearest_atoms_Å": {"P": [2.34, 2.34, 2.34, 2.35]}, "guest_off_its_site_Å": 0.0, "largest_move_of_a_host_atom_Å": 0.03, "the_cell's_moment_μB": 0, "highest_filled_orbital": {"eV": -0.73, "percent_on_the_guest": 0}, "lowest_empty_orbital": {"eV": 2.37, "percent_on_the_guest": 6}}, "0": {"no_atom_moved_in_this_functional": true, "nearest_atoms_Å": {"P": [2.38, 2.37, 2.38, 2.39]}, "guest_off_its_site_Å": 0.01, "largest_move_of_a_host_atom_Å": 0.03, "the_cell's_moment_μB": 1, "moment_on_the_guest_μB": 0.08, "highest_filled_orbital": {"eV": 2.04, "percent_on_the_guest": 7}, "lowest_empty_orbital": {"eV": 2.38, "percent_on_the_guest": 6}}}}, "DD-RSH-CAM": {"moments_and_shares": "Hirshfeld's and Voronoi's, in our DFT code", "nearest_atoms_of_the_replaced_atom_Å": {"P": [2.35, 2.35, 2.35, 2.35]}, "by_charge": {"+1": {"is_settled": false, "no_atom_moved_in_this_functional": true, "nearest_atoms_Å": {"P": [2.35, 2.35, 2.35, 2.35]}, "guest_off_its_site_Å": 0.0, "largest_move_of_a_host_atom_Å": 0.04, "the_cell's_moment_μB": 0, "highest_filled_orbital": {"eV": -0.71, "percent_on_the_guest": 0}, "lowest_empty_orbital": {"eV": 2.48, "percent_on_the_guest": 6}}, "0": {"is_settled": false, "no_atom_moved_in_this_functional": true, "nearest_atoms_Å": {"P": [2.37, 2.36, 2.37, 2.38]}, "guest_off_its_site_Å": 0.01, "largest_move_of_a_host_atom_Å": 0.03, "the_cell's_moment_μB": 1, "moment_on_the_guest_μB": 0.07, "highest_filled_orbital": {"eV": 2.0, "percent_on_the_guest": 6}, "lowest_empty_orbital": {"eV": 2.49, "percent_on_the_guest": 6}}}}}, "structure": {"host": {"relaxed_in": "r²SCAN", "relaxed_by": "our DFT code", "cell": {"a": 5.459}, "sites": [["Ga", "3c", 0, 0.5, 0.5], ["Al", "1a", 0, 0, 0], ["P", "4e", 0.25, 0.25, 0.25]], "starting_structure": "an ordered model of a disordered alloy, made by putting other elements into a structure from the Materials Project or the Crystallography Open Database and relaxing it with the learned potential PET-OMat"}, "defect_in_r²SCAN": {"supercell_vectors_Å": [[-5.459, -5.459, 5.459], [-5.459, 5.459, 5.459], [-5.459, 0.0, -10.919]], "the_16_nearest_atoms_from_the_guest_by_charge_Å": {"+1": [["P", -1.37, -1.36, 1.36], ["P", 1.36, 1.36, 1.36], ["P", -1.36, 1.36, -1.36], ["P", 1.37, -1.36, -1.36], ["Ga", 0.03, -2.73, 2.73], ["Ga", -0.03, -2.73, -2.73], ["Ga", 2.73, -2.73, 0.04], ["Ga", -2.73, -2.73, -0.04], ["Ga", 2.74, 2.73, -0.03], ["Ga", -0.02, 2.73, 2.74], ["Ga", 0.02, 2.73, -2.74], ["Ga", -2.74, 0.03, 2.74], ["Ga", 2.74, 0.03, -2.74], ["Ga", -2.74, 2.73, 0.02], ["Ga", 2.74, -0.03, 2.74], ["Ga", -2.74, -0.03, -2.74]]}}}, "notes": {"on all the methods": ["Charges from +1 to −1 were calculated, in a supercell of 48 atoms whose images lie 9.5 Å apart. There, at one mean-value k-point, away from Γ, VASP relaxed 21 defect structures with PBEsol, and then, with r²SCAN, the best at each charge that the defect held. A relaxation stops, often at its first step in the second functional, once it is predicted to gain under 4 meV more in the first or 8 meV in the second (16 after its first step), and that gain is counted. One that runs out of steps may have up to 50 meV left. The size correction (after Kumagai and Oba) uses a static permittivity of 10.9. Of the structures in PBEsol, 12 began from random distortions, at charges of +1, 0 and −1. Where PBEsol left other forms near the best there, the lowest few were relaxed in r²SCAN too. That stage found no clearly lower state that is counted.", "Every value leaves out spin–orbit coupling, which in r²SCAN narrows the host's gap by 0.02 eV (1%).", "The host was relaxed with its symmetry kept. On a coarser k-mesh that both codes took, VASP's gap with the supercell's PAW files differs from our DFT code's in HSE06 by +0.000 eV (+0.0%), and in DD-RSH-CAM by +0.007 eV (+0.3%).", "DD-RSH-CAM's share of exact exchange comes from the electronic permittivity in r²SCAN, and wasn't made self-consistent. Fitted to the screening in the random-phase approximation on r²SCAN's bands, its inverse range is 1.25 Å⁻¹.", "The search can still miss a lower structure. In 91 settled defects of a random sample, twelve further random starting structures at each charge that they held lowered the least energy at some Fermi level by over 0.1 eV in 11, in r²SCAN's first supercell. The median of those falls was 0.4 eV (17% of the gap), and the largest 1.9 eV. Counting unstable charges too, 27 of 424 states fell by over 0.1 eV. This record's values include no such further random structures.", "To scale any error here, 0.1 eV is 4.4% of this crystal's gap in HSE06. The tests and other runs of ours that the methods' notes cite mostly used earlier builds of the programs."], "on r²SCAN": ["Aligned by the mean electrostatic potential, HSE06's valence-band top lies 0.26 eV below r²SCAN's, and its conduction-band bottom 0.14 eV above r²SCAN's, whose gap is 1.89 eV with the supercell's settings. Unless it is said below, a deep level stays put while those edges move, so its depth changes by that edge's shift.", "With r²SCAN, VASP also relaxed the states that are stable or nearly so in a larger supercell, of 96 atoms whose images lie 13.4 Å apart, and corrected them likewise. That changed their energies by +0.01 eV at +1, +0.11 eV at 0 and +0.26 eV at −1. The results include those changes, while the structures are the first cell's. Any other charge takes the change of the nearest one that was repeated. Counting from the valence-band top, the first cell alone gave (+1/0) at 2.15 eV.", "The level (+1/0) is shallow: no deeper state of its electron was found by a search that began in PBEsol, and a hydrogen-like model with a calculated band mass of 0.35 free-electron masses binds it by roughly 0.04 eV.", "At a charge of +1, it has 4 P at 2.36 Å, where Al had 4 P at 2.36 Å.", "These energies put the crystal 3 meV per atom above its competing phases of other formulas, which is within the functional's error, so it is taken as level with them, which narrows the chemical potentials' range or fixes them.", "With the Fermi level at the valence-band top, the formation energy is 3.82 eV at a charge of −1. By these runs that charge is never stable, and in a larger cell the defect may not keep it.", "With the Fermi level less than 0.98 eV above the valence-band top its energy is below zero, so it would form until it had pushed the Fermi level back.", "The chemical potentials rest on energies at 0 K in r²SCAN, by our DFT code, of the elements, the host and any competing phases, each relaxed within its symmetry and searched for lower magnetic states in small cells. Those phases were picked from lists of known and predicted crystals by earlier calculations and learned potentials' estimates, so one may have been missed. Unmeasured cells that seem to be only the host with a little of the guest weren't counted.", "The formation energy depends only on the difference between the two chemical potentials, and other pairs may give the same.", "Only the nearest neighbours are listed, so longer bonds may be left out."], "on HSE06": ["Our DFT code then relaxed the perfect cell and three of the defect's structures in HSE06, on the same lattice. The perfect cell's atoms hardly moved. The valence-band top and the gap of 2.29 eV are HSE06's by our DFT code for the crystal's own cell, whose atoms were relaxed likewise, but on a k-mesh and with its symmetry kept. That hardly changed the gap.", "A carrier is widely spread in the hybrid. Such an electron's level is less sure.", "At each structure's end our DFT code searched for a lower electronic state, with the net spin free. The atoms were held in that search, so it can miss a state that is lower only once they have moved. For the states that count it found none more than 0.03 eV lower.", "With r²SCAN, VASP also relaxed the states that are stable or nearly so in a larger supercell, of 96 atoms whose images lie 13.4 Å apart, and corrected them likewise. That changed their energies by +0.01 eV at +1, +0.11 eV at 0 and +0.26 eV at −1. HSE06 wasn't run in that cell, and its energies at those charges are given the same changes. Any other charge takes the change of the nearest one that was repeated.", "As the Fermi level rises through the gap, the defect's charge goes from +1 to 0. (+1/0) lies 2.19 eV above the valence-band top and 0.09 eV below the conduction-band bottom. No negative state was found to be stable in the gap (though the crossing (0/−1) lies only 0.20 eV inside the conduction band).", "Counting from the valence-band top, the study from r²SCAN's energies, in the same gap, has (+1/0) shallow, about 0.04 eV from the conduction-band bottom by a hydrogen-like model.", "At a charge of +1, it has 4 P at 2.34 Å, where Al had 4 P at 2.36 Å. At a charge of 0, with one unpaired electron, it has 4 P at 2.38 Å, where Al had 4 P at 2.36 Å.", "The defect's own relaxation in HSE06 gained 0.00 eV at +1, 0.00 eV at 0 and 0.00 eV at −1. At a charge of 0 a carrier has a wide orbital, which in so small a cell gains up to 0.13 eV too much by exchange with itself, so it may be bound that much less.", "Only the nearest neighbours are listed, so longer bonds may be left out."], "on DD-RSH-CAM": ["Our DFT code then relaxed the perfect cell and three of the defect's structures in DD-RSH-CAM, on the same lattice. The perfect cell's atoms moved by up to 0.01 Å, which gained 0.01 eV, and the defect's structures were given the same moves beforehand. The valence-band top and the gap of 2.38 eV are DD-RSH-CAM's by our DFT code for the crystal's own cell, whose atoms were relaxed likewise, but on a k-mesh and with its symmetry kept. That widened the gap by 0.01 eV. DD-RSH-CAM's share of exact exchange falls from 100% at short range to 11% at long range, which is the inverse of the crystal's electronic permittivity, and is half way between at 0.4 Å.", "At each structure's end our DFT code searched for a lower electronic state, with the net spin free. The atoms were held in that search, so it can miss a state that is lower only once they have moved. For the states that count it found none more than 0.03 eV lower.", "With r²SCAN, VASP also relaxed the states that are stable or nearly so in a larger supercell, of 96 atoms whose images lie 13.4 Å apart, and corrected them likewise. That changed their energies by +0.01 eV at +1, +0.11 eV at 0 and +0.26 eV at −1. DD-RSH-CAM wasn't run in that cell, and its energies at those charges are given the same changes. Any other charge takes the change of the nearest one that was repeated.", "Its levels in DD-RSH-CAM aren't settled, since at a charge of 0 a carrier has a wide orbital, which in so small a cell gains up to 0.2 eV too much by exchange with itself.", "Counting from the valence-band top, the study from r²SCAN's energies, in HSE06's gap of 2.3 eV, has (+1/0) shallow, about 0.04 eV from the conduction-band bottom by a hydrogen-like model.", "These further numbers aren't settled. By DD-RSH-CAM's own states, at +1, 0 and −1, (+1/0) lies 0.14 eV below the conduction-band bottom. The energy of so spread an electron depends on the cell. At its one k-point, the perfect crystal's lowest empty level lies 0.27 eV above the conduction-band bottom, and the electron gains up to 0.21 eV by exchange with itself."]}, "run_times": ["HSE06 single point, with a search for lower states, in our DFT code (48 atoms): 96 s on 8 vCPUs (AMD EPYC).", "HSE06 relaxation, with a search for lower states, in our DFT code, 4 runs (48 atoms): 35 to 425 s each on 8 vCPUs (AMD EPYC, Intel Xeon).", "HSE06 band edges of the host in our DFT code (8 atoms): 6 s on 16 vCPUs (AMD EPYC).", "HSE06 relaxation of the host's own cell in our DFT code (8 atoms): 9 s on 8 vCPUs (AMD EPYC).", "HSE06 band edges of the host in our DFT code (8 atoms): 7 s on 8 vCPUs (AMD EPYC).", "DD-RSH-CAM single point, with a search for lower states, in our DFT code (48 atoms): 88 s on 8 vCPUs (AMD EPYC).", "DD-RSH-CAM relaxation, with a search for lower states, in our DFT code, 4 runs (48 atoms): 55 to 173 s each on 8 vCPUs (AMD EPYC, Intel Xeon).", "DD-RSH-CAM band edges of the host in our DFT code (8 atoms): 7 s on 16 vCPUs (AMD EPYC).", "DD-RSH-CAM relaxation of the host's own cell in our DFT code (8 atoms): 35 s on 8 vCPUs (Intel Xeon).", "DD-RSH-CAM band edges of the host in our DFT code (8 atoms): 15 s on 8 vCPUs (AMD EPYC).", "HSE06 single point of a reference in our DFT code, 2 runs (1 to 2 atoms): 11 to 16 s each on 8 vCPUs (AMD EPYC).", "r²SCAN single point, with a search for lower states, in our DFT code, 2 runs (48 atoms): 22 to 35 s each on 8 vCPUs (AMD EPYC, Intel Xeon).", "r²SCAN single point of a reference in our DFT code, 2 runs (1 to 2 atoms): 4 to 7 s each on 8 vCPUs (AMD EPYC, Intel Xeon)."]}